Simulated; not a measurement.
{"formula": "In3AlSb4", "space_group": "I-42m", "property": "point defect", "of": {"defect": "Mn on In's site", "site": ["In", "4d", 0, 0.5, 0.25]}, "method": {"name": "HSE06 supercell at one k-point, with the atoms held where r²SCAN+rVV10 left them after a search in PBEsol, and corrected for its size", "program": "VASP 6.6.1, with our DFT code for the band gap and the permittivities, our DFT code for the step to the valence-band top, and pydefect 0.10.1 for the correction", "known_error": "Twelve levels of V to Ni in five semiconductors, none an oxide or halide, lay 0.2 eV too near the valence band on average and up to 0.75. Any check of this hybrid's levels against measurement, here or in the notes, used r²SCAN's step from the supercell's highest filled level to the valence-band top. None was repeated with the hybrid's own step, which is used here. That step is calculated in our DFT code, and is taken to be the same in VASP."}, "notes": ["Charges from +4 to −4 were calculated, in a supercell of 48 atoms whose images lie 12.0 Å apart. There, at one mean-value k-point, away from Γ, VASP relaxed 46 defect structures with PBEsol, and then, with r²SCAN+rVV10, the best at each charge that the defect held. A relaxation stops, often at its first step in the second functional, once it is predicted to gain under 4 meV more in the first or 8 meV in the second, and that gain is counted. One that runs out of steps may have up to 50 meV left. The size correction (after Kumagai and Oba) uses a static permittivity of 15.1 to 15.2 by axis. Of two sites it is on the one that is lowest at a charge of +4, by 0.10 eV in PBEsol. Its other charges were started only there, and on another site its levels may differ.", "Where Mn has a partly filled d or f shell, its levels are less sure, since its structures and spins come from semilocal functionals, and a hybrid too can misplace such a shell.", "Only the nearest neighbours are listed, so longer bonds may be left out.", "The remaining notes are on the crystal's structure and ground state.", "Without spin–orbit coupling, a narrow gap in r²SCAN+rVV10 of a compound of Sb, Te, Hg or Tl can be too wide as well as too narrow.", "With spin–orbit coupling a gap in r²SCAN+rVV10 is usually too narrow, so it needn't be nearer the real one than the gap without."], "caution": "Some of these results are doubtful; see the notes after them.", "structure": {"cell": {"a": 6.425, "c": 12.845}, "sites": [["In", "2a", 0, 0, 0], ["In", "4d", 0, 0.5, 0.25], ["Al", "2b", 0, 0, 0.5], ["Sb", "8i", 0.2395, 0.2395, 0.3792]], "relaxed_in": "r²SCAN+rVV10", "starting_structure": "a guess, made by putting other elements into another crystal's structure, and relaxing or resizing it with learned potentials"}, "values": {"host_band_gap_eV": 0.83, "stable_charges": [0, -1], "further_charges_may_be_stable": true, "transition_levels": [{"charges": "0/-1", "above_valence_band_eV": null, "below_conduction_band_eV": null}]}, "ground_state": {"method": "r²SCAN+rVV10", "program": "our DFT code", "energy_above_hull_meV_per_atom": 1, "magnetic_order": "none"}, "notes_on_the_results": {"notes": ["VASP then ran HSE06 on five of the defect's structures and on the perfect cell, with the atoms held. Those are the states that were stable in r²SCAN or might become so, with any other spin that lay lowest in PBEsol but that neither of the two could hold, and the hybrid hasn't tested any other charge. The valence-band top is the perfect cell's highest level, moved by HSE06's own step from its k-point to the true top, and the gap of 0.8 eV is HSE06's by our DFT code. These values leave out spin–orbit coupling, which narrows the ground state's gap by 0.22 eV. The step from the perfect cell's highest filled level to the valence-band top is 0.19 eV, by two HSE06 runs in our DFT code on r²SCAN+rVV10's structures: the perfect supercell at its one k-point, and the crystal's own cell on a k-mesh. Having only one k-point shifts that level, usually downwards through the exact exchange, and counting the step from it cancels that error.", "As the Fermi level rises through the gap, the defect's charge goes from 0 to −1. (0/−1) isn't settled: at a charge of 0, a further hole may well be held like the one before it, but this method can't show by how much. It isn't known whether the defect can turn positive.", "Counting from the valence-band top, the study from r²SCAN+rVV10's energies, in the same gap, has (0/−1) at 0.13 eV.", "At a charge of −1, with five unpaired electrons and 95% of the atoms' spin on one Mn, it has 4 Sb at 2.70 Å, where In had 4 Sb at 2.81 Å.", "In HSE06 some of the charge is in a band at a charge of +2, +1, 0 and −4, so those are left out.", "These further numbers aren't settled. A state at a charge of 0 isn't counted, since some of the charge is in a band. If it is counted, then by HSE06's own states, at +2, +1, 0, −1 and −4, (0/−1) lies 0.13 eV above the valence-band top. The energy of so spread a hole depends on the cell. At its one k-point, the perfect crystal's highest filled level lies 0.19 eV below the valence-band top, and the hole gains up to 0.08 eV by exchange with itself."]}, "run_times": {"this_property": ["Our DFT code, r²SCAN single point, 2 runs (8 atoms): 7 s (32 k-points) and 11 s (147 k-points) on 4 vCPUs (AMD EPYC).", "Our DFT code, r²SCAN single point with band energies, 3 runs (8 atoms): from 11 s (5×5×5 k-mesh, bands at 3 k-points) to 20 s (5×5×5 k-mesh, bands at 61 k-points) on 4 vCPUs, summing to 48 s.", "Our DFT code, HSE06 single point with band energies (8 atoms, 75 k-points, bands at 1 k-point): 52 s on 16 vCPUs (AMD EPYC).", "Our DFT code, r²SCAN DFPT Γ-point phonons, permittivity and Born charges with their ground state (8 atoms, 147 k-points, further k-points of its own for the field's response): 71 s on 16 vCPUs (AMD EPYC).", "pydefect, finite-size charge corrections, 52 runs: 2 to 4 s each on 4 vCPUs, summing to 1.9 min.", "Our DFT code, HSE06 single point of the perfect supercell for the step to the valence-band top (48 atoms, 1 k-point): 73 s on 16 vCPUs (Intel Xeon).", "Our DFT code, HSE06 single point with band edges for the step to the valence-band top (8 atoms, 100 k-points): 1.7 min on 16 vCPUs (Intel Xeon).", "Its runs, timed or not, include those on the perfect crystal, and the semilocal search for the defect's structures."]}}